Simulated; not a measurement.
{"formula": "AlN", "space_group": "R3m", "property": "band gap", "method": {"name": "HSE06, without phonons or spin–orbit coupling, but for the values that name the coupling", "program": "dft"}, "notes": ["Coordinates of k are in the reciprocal axes of the conventional cell."], "caution": "The crystal's structure or ground state is in some doubt; see the notes after the results.", "structure": {"cell": {"a": 3.096, "c": 37.681}, "sites": [["Al", "3a", 0, 0, 0], ["Al", "3a", 0, 0, 0.1332], ["Al", "3a", 0, 0, 0.2664], ["Al", "3a", 0, 0, 0.5329], ["Al", "3a", 0, 0, 0.733], ["N", "3a", 0, 0, 0.0828], ["N", "3a", 0, 0, 0.216], ["N", "3a", 0, 0, 0.4828], ["N", "3a", 0, 0, 0.6829], ["N", "3a", 0, 0, 0.9496]], "relaxed_in": "r²SCAN", "starting_structure": "a calculated one from the Open Quantum Materials Database"}, "values": {"band_gap_eV": 5.1, "gap_type": "indirect", "valence_top_at": "Γ", "conduction_bottom_at": "zone-boundary point k = (0, 0.5, 1)", "least_direct_gap_eV": 5.56, "least_direct_gap_at": "Γ", "band_gap_with_spin_orbit_eV": 5.1}, "measured": ["Measured on AlN (adamantine, P63mc): band gap 6.2 eV (300 K).", "Measured on AlN (wurtzite, P63mc): band gap 6.2 eV (298 K).", "Measured on AlN (2H, P63mc): band gap 6.05 eV (direct).", "Measured on AlN (F-43m): smallest direct gap 5.93 eV (film, spectroscopic ellipsometry)."], "ground_state": {"method": "r²SCAN", "program": "dft", "energy_above_hull_meV_per_atom": 16, "band_gap_eV": 4.47, "magnetic_order": "none"}, "notes_on_the_results": {"notes": ["Spin–orbit coupling doesn't change the gap in r²SCAN on this structure, and so is taken not to change HSE06's.", "The remaining notes are on the crystal's structure and ground state.", "The crystal lies 16 meV per atom above another structure of this formula, a measured one (COD 9008860) in space group P6_3mc."], "on_the_method": {"known_error": "In our tests on crystals other than halides to which it gave 4 to 6 eV, HSE06 missed 14 measured band gaps by 0.4 eV on average, nearly always too narrow, and 28 edges of absorption by as much, either way."}}, "run_times": {"this_property": ["HSE06 single point with band energies (10 atoms, 64 k-points, bands at 3 k-points): 11 s on 16 vCPUs (AMD EPYC).", "r²SCAN+SOC single point with band energies (10 atoms, 121 k-points, with a search for the band edges over many further k-points): 12 s on 16 vCPUs (AMD EPYC).", "Together these used 6.1 vCPU-minutes.", "Of these, the runs added for a study of the band edges with spin–orbit coupling (methods run: r²SCAN+SOC) used 3.2 vCPU-minutes.", "A calculation may also rest on runs that weren't added for it."]}}